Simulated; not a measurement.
{"formula": "CsOs2O6", "space_group": "Fd-3m", "property": "sound speeds, the Debye temperature, and rough estimates of the thermal conductivity", "method": {"name": "Christoffel's equation for sound, starting from the crystal as relaxed in rVV10", "program": "VASP 6.6.1", "run_in": "rVV10", "by_quantity": ["Debye temperature, longitudinal speed of sound, transverse speed of sound: rVV10, from the elastic constants"], "in_general": "The elastic constants, from strained cells in the ground state's own method, give the speeds and the Debye temperature. Cahill's model gives the conductivity of a glass, and Slack's formula a rough one for the crystal, with no scattering calculated and the anharmonicity guessed from Poisson's ratio. In our test on 51 measured crystals, with r²SCAN's elastic constants, Slack's was typically off by a factor of 2.6, either way. The ground state's own program gives the stresses. Our own scripts fit the elastic constants to them, and apply the published formulas."}, "structure": {"origin_choice": 2, "cell": {"a": 10.281}, "sites": [["Cs", "8a", 0.125, 0.125, 0.125], ["Os", "16d", 0.5, 0.5, 0.5], ["O", "48f", 0.4349, 0.125, 0.125]], "relaxed_in": "rVV10", "starting_structure": "a calculated one from the Materials Project"}, "values": {"longitudinal_sound_speed_of_a_polycrystal_in_km/s": 5.69, "shear_sound_speed_of_a_polycrystal_in_km/s": 3.29, "Debye_mean_of_the_sound_speeds_in_km/s": 3.65, "highest_sound_speed_in_any_direction_in_km/s": 5.82, "lowest_sound_speed_in_any_direction_in_km/s": 3.05, "acoustic_impedance_of_a_polycrystal_in_MRayl": 42.3, "Debye_temperature_from_the_elastic_constants_in_K": 439, "least_lattice_thermal_conductivity_at_300_K_by_Cahill's_model_in_W/(m_K)": 0.98, "lattice_thermal_conductivity_at_300_K_by_Slack's_formula_in_W/(m_K)": null}, "notes_on_the_results": {"notes": ["Sound, from the elastic constants by VASP's rVV10: in a polycrystal 5.69 km/s lengthwise and 3.29 in shear, from a bulk modulus of 133 GPa, a shear modulus of 80.6 GPa and a density of 7.45 g/cm³. Its acoustic impedance is 42.3 MRayl.", "The three waves' speeds in km/s are 5.50, 3.46 and 3.46 along a. Over all directions they range from 3.05 to 5.82.", "Debye temperature: 439 K, from a mean speed of 3.65 km/s, which is over the single crystal's directions and weights the slowest waves most.", "Cahill's model gives 0.98 W/(m K) at 300 K for the conductivity that its lattice would have as a glass, which is roughly the least that it could have.", "In rVV10 it is a metal, whose electrons carry and scatter heat, so Slack's estimate is left out."]}, "run_times": {"this_calculation": ["The learned potential PET-OMat, finite-difference Hessian to precondition DFT's relaxation, 2 runs (18 atoms): 9 to 10 s each on 4 vCPUs (AMD EPYC).", "VASP, rVV10 relaxation in a fixed cell for the elastic constants, 2 runs (18 atoms, 8×8×8 k-mesh, 4 steps): 13 to 14 min each on 32 vCPUs.", "Together these used 15 vCPU-hours."]}}